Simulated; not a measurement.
{"material": "amorphous SiO₂/largely crystalline HfO₂ with an oxide layer of 50% Mo and 50% Pr", "family": "dipole layers between amorphous silica and largely crystalline hafnia", "design": {"dopant": "Pr", "codopant": "Mo", "share": 50}, "added_cations_1e14_per_cm2": {"Mo": 3.63, "Pr": 3.63}, "method": "Learned potentials made this structure. NEP89 quenched the two films, and PET-MAD relaxed them, and then, with every mass set to 25 u, melted the middle of the stack at 5000 K, held it at 3200 K for 4.5 ps, cooled it to 1400 K in 9 ps and then to 100 K, and relaxed it. r²SCAN in our DFT code at 500 eV (PAW, Γ point, dipole correction) then relaxed it for up to 12 steps, towards 0.12 eV/Å. Atoms tagged 0 stayed where the potentials put them, and those tagged 2 moved as one body. The undoped stacks' and crystalline oxides' values were calculated beforehand in our DFT code, with the same PAW files. A threshold shift is the vacuum step of a blank, which is the same stack with a layer of HfO₂, less this stack's. The learned potential is poor for open 4f shells, so it melted La in place of Pr, and only the DFT relaxation tells the two apart. There Pr is trivalent, with its 4f electrons held in the core, so their levels are left out of the gap.", "check_against_measurements": "This method missed its check: for six elements, differences between mean shifts were 0.32 V off, where 0.25 was allowed and predicting no change gives 0.44. That supports a large change's direction, and not its size. The other quantities are unchecked. No measured shift was compared for Mo. No measured shift was compared for Pr.", "limits": "There is no silicon channel, gate metal or fixed charge, and the layer was put at the interface by hand. The potentials have no explicit long-range electrostatics. PET-MAD's energies favour large dipoles more than r²SCAN's do, so it probably exaggerates differences between layers. The slab's free faces can set its gap. The melt's height is fixed by an assumed volume for each oxide, which the added thickness mostly repeats.", "note": "This is one small glass. Its step scatters from glass to glass by 0.6 to 1.2 V, depending on the layer, so only the mean of many is a prediction. A state's shares are as our DFT code divides it among the atoms, and another division would give other shares.", "caution": "Some of these results are doubtful; see the notes after them.", "zero_of_the_shifts": "The blank only adds HfO₂ to HfO₂, which should shift nothing, yet its vacuum step lies 0.26 ± 0.05 V from that of the stack with no layer, for an unknown cause. So the zero of these shifts is unsure by about that much, and those from the blank were mostly more negative than the measured ones.", "threshold_shift_of_all_cells_V": {"mean": -0.447, "standard_error": 0.077, "cells": 127, "mean_from_the_stack_with_no_layer": -0.185}, "r2SCAN": {"vacuum_step_hafnia_less_silica_eV": -0.86, "slab_gap_eV": 2.455, "highest_filled_state_shares": {"O": 0.94, "Si": 0.0, "Hf": 0.03, "Pr": 0.02, "Mo": 0.01}, "lowest_empty_state_shares": {"O": 0.4, "Si": 0.0, "Hf": 0.01, "Pr": 0.02, "Mo": 0.55}, "threshold_shift_V": -0.965, "largest_force_left_eV_per_angstrom": 0.667, "dopants": {"Mo": {"effective_coordination_number": 3.88, "oxygen_bond_angstrom": 1.788, "share_of_its_oxygens_on_Si": 0.12, "share_of_its_oxygens_on_Hf": 0.24}, "Pr": {"effective_coordination_number": 6.3, "oxygen_bond_angstrom": 2.448, "share_of_its_oxygens_on_Si": 0.27, "share_of_its_oxygens_on_Hf": 0.5}}, "Si_O_Si_bridges": 44, "oxygens_on_one_Si": 8, "O_O_bonds": 0}, "structure_from_the_learned_potentials": {"cell_angstrom": [10.5, 10.5, 30.0], "elements": "O Si O O O O O O Si Si O O O Si O O O Si O O Si O O O Si Si O Si Si Si Si O O O O O O Si Si O Si O Si O O O O O Si Si O O O Si O O O Si O O Si O Si O O Si Si O O O O O Hf O O O Hf O O O O O O O O O Hf O Hf O O O O O O O Hf O O O O O Hf O Hf O O O Hf O Hf Hf Hf O O O Hf O Hf Hf O O O Hf Hf O Hf O Hf O O Hf O O O Hf O Hf Hf Hf O Hf O O Pr O O O Mo O O O O Pr O O Mo O O O O Pr Pr O O O O Mo O Mo", "tags": "11000011000111110101000110110001100010001001010111000100100101010110100021211122221122221212212211122111121222221212111121122122212211111212211111111111111111111111111111", "positions_angstrom": [[1.342, 4.726, 10.939], [0.714, 1.249, 9.247], [7.84, 9.416, 5.657], [8.157, 5.403, 7.446], [1.144, 0.239, 5.903], [3.814, 4.537, 5.644], [6.007, 8.768, 10.346], [6.731, 0.826, 9.683], [5.002, 1.686, 6.179], [2.759, 5.348, 6.607], [5.724, 2.92, 5.433], [6.425, 0.633, 16.392], [4.231, 0.042, 9.813], [3.925, 9.696, 13.586], [9.662, 3.725, 12.114], [3.422, 6.164, 11.744], [7.448, 3.324, 8.954], [10.436, 3.992, 10.683], [1.737, 1.59, 8.025], [3.103, 10.073, 12.247], [8.158, 5.497, 5.818], [0.932, 2.723, 5.705], [3.029, 6.828, 6.025], [9.412, 4.881, 9.801], [9.312, 8.24, 11.78], [9.995, 9.21, 8.709], [9.714, 8.613, 10.216], [2.067, 5.402, 12.217], [6.322, 9.556, 6.223], [4.019, 7.942, 6.641], [8.679, 4.283, 8.496], [5.317, 5.699, 9.976], [6.02, 6.809, 12.188], [1.177, 5.092, 6.505], [6.14, 9.698, 7.841], [0.122, 8.522, 5.66], [1.085, 6.389, 12.975], [4.744, 5.787, 8.503], [5.435, 4.437, 5.888], [9.903, 0.354, 8.759], [4.96, 5.728, 11.542], [5.652, 0.36, 5.562], [0.051, 3.935, 6.283], [5.186, 4.298, 12.264], [9.838, 3.474, 7.678], [5.275, 2.955, 10.116], [8.956, 8.503, 7.696], [1.666, 0.499, 10.331], [3.156, 0.558, 10.955], [6.252, 2.26, 9.066], [4.578, 7.365, 8.077], [5.369, 8.294, 5.809], [9.338, 4.465, 5.329], [6.313, 8.415, 11.887], [8.583, 6.984, 5.418], [2.973, 9.179, 6.55], [0.159, 2.543, 10.043], [1.333, 9.26, 6.507], [5.412, 1.902, 7.724], [6.008, 1.855, 12.558], [9.041, 8.372, 6.075], [5.408, 9.225, 12.98], [1.845, 1.586, 6.406], [8.973, 6.679, 12.077], [5.596, 4.886, 7.45], [5.009, 2.726, 11.699], [5.748, 10.057, 9.382], [3.397, 1.702, 5.996], [10.414, 8.797, 12.824], [3.217, 5.222, 8.189], [0.969, 8.95, 8.064], [6.674, 5.241, 5.189], [6.472, 7.788, 24.385], [4.015, 9.542, 21.075], [10.428, 6.049, 24.758], [9.36, 2.82, 20.904], [0.467, 9.059, 17.757], [9.309, 4.731, 18.882], [2.37, 9.545, 24.805], [5.175, 9.537, 24.754], [2.688, 4.29, 22.981], [10.469, 4.301, 22.795], [6.469, 9.198, 20.474], [4.582, 2.51, 21.045], [2.371, 6.04, 24.799], [7.944, 0.791, 22.994], [6.47, 0.788, 24.381], [7.616, 9.542, 24.811], [10.443, 4.471, 20.642], [10.475, 0.792, 22.798], [8.39, 2.602, 14.418], [10.42, 2.552, 24.749], [2.694, 0.79, 22.99], [6.561, 6.14, 20.492], [5.225, 7.782, 22.796], [7.947, 7.795, 23.0], [2.575, 5.851, 19.431], [6.632, 3.751, 19.19], [0.294, 8.501, 15.875], [5.218, 4.287, 22.788], [2.364, 2.544, 24.8], [1.299, 6.276, 20.903], [8.189, 9.656, 19.444], [9.213, 0.776, 12.67], [4.581, 0.614, 16.747], [10.477, 7.806, 22.805], [4.325, 0.324, 14.666], [7.941, 4.296, 22.988], [3.809, 6.039, 23.272], [7.612, 2.542, 24.8], [9.059, 6.045, 23.284], [1.221, 4.294, 24.378], [1.102, 7.999, 14.187], [5.224, 0.784, 22.793], [7.228, 0.956, 19.729], [5.174, 6.033, 24.75], [5.279, 7.666, 20.764], [4.389, 0.55, 18.936], [0.088, 7.866, 20.776], [5.283, 4.338, 20.541], [5.169, 2.54, 24.747], [1.33, 9.105, 19.862], [3.983, 5.918, 21.151], [1.226, 7.795, 24.388], [1.221, 0.794, 24.383], [9.181, 9.374, 21.14], [3.81, 9.541, 23.277], [7.616, 6.038, 24.809], [9.054, 2.545, 23.275], [7.388, 8.352, 17.96], [10.426, 9.553, 24.769], [3.805, 2.541, 23.27], [1.515, 4.183, 19.471], [1.903, 6.239, 15.42], [4.682, 2.646, 17.193], [8.05, 6.212, 19.097], [9.513, 7.782, 19.012], [6.466, 4.289, 24.376], [5.421, 0.658, 20.627], [9.063, 9.545, 23.289], [2.695, 7.793, 22.993], [3.182, 9.404, 19.029], [4.113, 7.578, 19.175], [9.214, 6.138, 21.109], [8.607, 2.467, 18.612], [6.762, 5.967, 17.595], [9.54, 10.497, 18.217], [1.996, 10.23, 17.601], [9.758, 2.25, 13.349], [10.205, 4.512, 14.712], [5.898, 7.655, 15.329], [8.111, 9.19, 15.383], [1.871, 7.23, 18.088], [3.918, 7.077, 16.586], [3.518, 2.028, 11.586], [4.99, 5.004, 15.952], [7.422, 7.81, 16.172], [7.818, 8.913, 12.195], [4.287, 9.185, 17.181], [1.902, 3.584, 16.243], [8.468, 6.524, 15.493], [6.952, 0.54, 14.167], [8.15, 5.304, 13.555], [7.232, 3.417, 16.689], [3.048, 8.528, 14.296], [2.42, 4.247, 13.355], [4.323, 4.848, 18.787], [1.45, 4.559, 14.95], [0.78, 2.01, 14.101], [5.74, 4.1, 17.288]]}, "structure_after_r2SCAN": {"cell_angstrom": [10.5, 10.5, 30.0], "elements": "O Si O O O O O O Si Si O O O Si O O O Si O O Si O O O Si Si O Si Si Si Si O O O O O O Si Si O Si O Si O O O O O Si Si O O O Si O O O Si O O Si O Si O O Si Si O O O O O Hf O O O Hf O O O O O O O O O Hf O Hf O O O O O O O Hf O O O O O Hf O Hf O O O Hf O Hf Hf Hf O O O Hf O Hf Hf O O O Hf Hf O Hf O Hf O O Hf O O O Hf O Hf Hf Hf O Hf O O Pr O O O Mo O O O O Pr O O Mo O O O O Pr Pr O O O O Mo O Mo", "tags": "11000011000111110101000110110001100010001001010111000100100101010110100021211122221122221212212211122111121222221212111121122122212211111212211111111111111111111111111111", "positions_angstrom": [[1.355, 4.875, 10.905], [0.715, 1.252, 9.24], [7.84, 9.416, 5.657], [8.157, 5.403, 7.446], [1.144, 0.239, 5.903], [3.814, 4.537, 5.644], [6.208, 8.74, 10.251], [6.717, 0.851, 9.694], [5.002, 1.686, 6.179], [2.759, 5.348, 6.607], [5.724, 2.92, 5.433], [6.486, 1.289, 15.856], [4.255, -0.056, 9.771], [4.068, 9.852, 13.371], [9.988, 3.677, 12.225], [3.341, 6.297, 11.87], [7.448, 3.324, 8.954], [10.496, 4.023, 10.696], [1.737, 1.59, 8.025], [3.051, 9.948, 12.119], [8.158, 5.497, 5.818], [0.932, 2.723, 5.705], [3.029, 6.828, 6.025], [9.409, 4.836, 9.825], [9.436, 8.11, 11.746], [9.995, 9.21, 8.709], [9.748, 8.564, 10.18], [2.058, 5.38, 12.267], [6.322, 9.556, 6.223], [4.019, 7.942, 6.641], [8.679, 4.283, 8.496], [5.224, 5.752, 10.007], [5.929, 6.899, 12.189], [1.177, 5.092, 6.505], [6.14, 9.698, 7.841], [0.122, 8.522, 5.66], [1.077, 6.15, 13.315], [4.744, 5.787, 8.503], [5.435, 4.437, 5.888], [9.903, 0.354, 8.759], [4.884, 5.807, 11.583], [5.652, 0.36, 5.562], [0.051, 3.935, 6.283], [4.984, 4.333, 12.207], [9.838, 3.474, 7.678], [5.216, 3.014, 10.038], [8.956, 8.503, 7.696], [1.682, 0.499, 10.295], [3.183, 0.499, 10.887], [6.239, 2.277, 9.064], [4.578, 7.365, 8.077], [5.369, 8.294, 5.809], [9.338, 4.465, 5.329], [6.422, 8.408, 11.815], [8.583, 6.984, 5.418], [2.973, 9.179, 6.55], [0.237, 2.574, 10.044], [1.333, 9.26, 6.507], [5.412, 1.902, 7.724], [6.244, 2.094, 12.402], [9.041, 8.372, 6.075], [5.524, 9.467, 12.672], [1.845, 1.586, 6.406], [9.18, 6.554, 12.032], [5.596, 4.886, 7.45], [5.05, 2.782, 11.641], [5.798, 10.04, 9.378], [3.397, 1.702, 5.996], [10.653, 8.685, 12.667], [3.217, 5.222, 8.189], [0.969, 8.95, 8.064], [6.674, 5.241, 5.189], [6.98, 8.596, 23.791], [4.488, 10.291, 20.483], [10.936, 6.857, 24.164], [9.917, 3.605, 20.276], [0.922, 9.946, 17.237], [9.922, 5.51, 18.29], [2.878, 10.353, 24.211], [5.683, 10.344, 24.16], [3.197, 5.098, 22.387], [10.977, 5.109, 22.201], [6.997, 10.159, 20.142], [5.123, 3.361, 20.422], [2.879, 6.847, 24.205], [8.453, 1.599, 22.4], [6.979, 1.596, 23.787], [8.125, 10.349, 24.217], [11.012, 5.246, 20.04], [10.984, 1.6, 22.204], [8.946, 2.36, 14.411], [10.929, 3.36, 24.155], [3.202, 1.598, 22.396], [7.11, 6.951, 20.005], [5.734, 8.59, 22.202], [8.455, 8.603, 22.406], [3.146, 6.663, 18.934], [7.288, 4.702, 18.621], [0.8, 8.88, 15.567], [5.726, 5.095, 22.195], [2.873, 3.352, 24.206], [1.816, 7.094, 20.334], [8.611, 10.499, 18.914], [9.22, 0.682, 12.284], [4.628, 1.362, 16.225], [10.985, 8.614, 22.211], [4.379, 0.645, 14.246], [8.449, 5.104, 22.394], [4.317, 6.847, 22.678], [8.12, 3.349, 24.206], [9.567, 6.853, 22.69], [1.729, 5.101, 23.784], [1.443, 8.071, 14.012], [5.732, 1.592, 22.2], [7.624, 1.797, 19.03], [5.682, 6.84, 24.156], [5.902, 8.538, 20.202], [4.717, 1.318, 18.39], [0.564, 8.659, 20.172], [5.844, 5.181, 19.959], [5.678, 3.348, 24.153], [1.73, 9.973, 19.251], [4.526, 6.719, 20.568], [1.735, 8.603, 23.794], [1.73, 1.602, 23.789], [9.68, 10.158, 20.545], [4.318, 10.348, 22.683], [8.125, 6.846, 24.215], [9.562, 3.353, 22.681], [7.76, 9.017, 17.75], [10.935, 10.361, 24.175], [4.313, 3.349, 22.676], [2.119, 4.98, 18.906], [2.595, 6.228, 15.462], [5.442, 3.368, 16.815], [8.599, 6.93, 18.617], [10.06, 8.528, 18.388], [6.975, 5.097, 23.783], [5.844, 1.484, 19.999], [9.571, 10.353, 22.695], [3.203, 8.601, 22.399], [3.632, 10.064, 18.488], [4.756, 8.337, 18.639], [9.732, 6.913, 20.506], [9.17, 3.237, 18.024], [7.276, 6.8, 17.024], [9.998, 11.357, 17.711], [2.488, 11.053, 16.983], [10.062, 1.927, 13.123], [10.879, 4.336, 15.324], [6.535, 8.578, 14.95], [8.758, 9.927, 15.427], [2.533, 8.133, 17.656], [4.579, 7.726, 16.211], [3.648, 1.9, 11.579], [5.546, 5.654, 15.389], [8.002, 8.442, 15.902], [7.949, 8.777, 12.21], [4.687, 9.915, 16.687], [2.984, 3.342, 15.929], [9.106, 7.23, 15.15], [7.096, 0.586, 13.87], [9.059, 5.248, 13.958], [7.921, 4.324, 16.035], [3.431, 8.591, 14.185], [2.53, 4.135, 13.249], [4.903, 5.676, 18.164], [2.118, 4.549, 15.048], [1.063, 1.371, 13.714], [6.338, 4.85, 16.74]]}, "notes_on_the_results": {"known_limit": "Where our DFT code holds a lanthanide's 4f shell in the core, it uses pslibrary's PAW files with an added f projector. That projector was set by agreement with VASP, so a repeat in VASP isn't wholly independent. "}, "run_times": ["melt and quench of 2 cells with the learned potential PET-MAD, 64 runs (170 atoms): 4,188 to 8,327 s each on 4 vCPUs (AMD EPYC).", "r²SCAN relaxation in our DFT code, 128 runs (170 atoms): 178 to 1,289 s each on 16 vCPUs (AMD EPYC, Intel Xeon).", "HSE06 single point in our DFT code, 4 runs (170 atoms): 519 to 1,327 s each on 16 vCPUs (AMD EPYC, Intel Xeon)."]}